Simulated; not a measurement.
{"formula": "TlGa5I6", "space_group": "C2/m", "property": "relaxed structure and formation energy", "method": {"name": "r²SCAN+rVV10", "program": "our DFT code"}, "notes": ["A learned potential took the relaxation's first steps, and DFT finished it. No distortion of lower symmetry was looked for, except any that an order of spins or orbitals brings, so the crystal may be unstable against one.", "The values with spin–orbit coupling rest on a further run, with no atom moved. All the others leave it out. In our tests on six compounds, our DFT code and VASP differed by 0.01 eV per atom on average in the coupling's effect on the formation energy.", "The hull is built from a list of measured and predicted phases of these elements, in the same method. Most of those were relaxed by a learned potential and then loosely by DFT, which in a few left the potential's cell as it was.", "Without spin–orbit coupling, which lowers free atoms of Tl, Pb, Bi and Po, the cohesive energy is too high.", "A label such as Ga1 counts that element's sites, in the structure's order.", "The formation energy is relative to hcp Tl, α-Ga and solid I₂.", "Our list of phases has no other structure of this formula, so none was compared.", "Without spin–orbit coupling, the gap in r²SCAN+rVV10 of a halide of Tl or Pb is typically about 10% too narrow."], "values": {"formation_energy_eV_per_atom": -0.338, "energy_above_hull_meV_per_atom": 117, "cohesive_energy_eV_per_atom": 2.52, "band_gap_eV": 1.57, "gap_is_direct": true, "least_direct_gap_eV": 1.57, "density_g_per_cm3": 5.11, "volume_Å3_per_atom": 35.59, "magnetic_order": "none", "formation_energy_with_spin_orbit_eV_per_atom": -0.315, "band_gap_with_spin_orbit_eV": 1.49, "least_direct_gap_with_spin_orbit_eV": 1.49, "dimensions_of_bonding": 3, "is_polar": false, "nearest_neighbours_Å": {"Ga–I": 3.19, "Tl–I": 3.39}, "neighbours": {"Tl": "6 I (2 at 3.39 and 4 at 3.42 Å) [TlI₆ octahedron]", "Ga1": "6 I (2 at 3.19 and 4 at 3.29 Å) [GaI₆ octahedron, angles 86 to 94°]", "Ga2": "6 I (2 at 3.24 and 4 at 3.29 Å) [GaI₆ octahedron, angles 88 to 95°]", "Ga3": "6 I (2 at 3.19, 2 at 3.30 and 2 at 3.31 Å) [GaI₆ octahedron, angles 87 to 95°]", "I1": "5 Ga (1 at 3.19, 2 at 3.24 and 2 at 3.31 Å) and 1 Tl at 3.39 Å", "I2": "5 Ga (1 at 3.19, 3 at 3.29 and 1 at 3.30 Å) and 1 Tl at 3.42 Å"}, "lowest_mixture_of_other_formulas": [{"formula": "TlGaI3", "space_group": "P2_1/c", "share_of_atoms": 0.417, "formation_energy_eV_per_atom": -0.645, "structure_is_from": "Alexandria"}, {"formula": "GaI2", "space_group": "C2/m", "share_of_atoms": 0.375, "formation_energy_eV_per_atom": -0.499, "structure_is_by_analogy": true}, {"formula": "Ga", "share_of_atoms": 0.208}], "energy_above_that_mixture_meV_per_atom": 117}, "structure": {"cell": {"a": 8.085, "b": 13.905, "c": 8.051, "beta": 109.32}, "sites": [["Tl", "2a", 0, 0, 0], ["Ga", "2d", 0, 0.5, 0.5], ["Ga", "4g", 0, 0.3329, 0], ["Ga", "4h", 0, 0.1636, 0.5], ["I", "4i", 0.2653, 0, 0.7502], ["I", "8j", 0.2394, 0.327, 0.74]], "relaxed_in": "r²SCAN+rVV10", "before_relaxation": {"source": "a calculated one from the Alexandria database", "space_group": "C2/m", "cell": {"a": 8.226, "b": 14.204, "c": 8.223, "beta": 109.41}, "sites": [["Tl", "2a", 0, 0, 0], ["Ga", "2d", 0, 0.5, 0.5], ["Ga", "4g", 0, 0.3338, 0], ["Ga", "4h", 0, 0.1651, 0.5], ["I", "4i", 0.2629, 0, 0.7475], ["I", "8j", 0.2403, 0.3271, 0.7413]]}}, "notes_on_the_results": {"notes": ["Through its 6 I, Tl shares edges with 12 Ga, and corners with 6 Ga. Through their 6 I, Ga1 and Ga3 each share edges with 2 Tl and 10 Ga, and corners with 2 Tl and 4 Ga (Ga–I–Ga 175 to 176°). Through its 6 I, Ga2 shares edges with 3 Tl and 9 Ga, and corners with 6 Ga (Ga–I–Ga 175 to 176°).", "The GaI₂ in the mixture lies 15 meV per atom below a measured form, which is in space group R3c (COD 1537330).", "No moments survive from a start with parallel spins.", "The band gap is direct, at Γ. The valence bands are as high at the zone-boundary point k = (0, 1, 0), to within 0.01 eV. Here k is in the reciprocal axes of the conventional cell."], "on_the_method": {"known_error": "On compounds with a large volume per atom in our tests, it missed measured formation enthalpies by 0.06 eV per atom and volumes by 1.7% on average. Its competing phases and elements may have used any of our builds. Put on one zero, their energies agreed within 0.13 meV per atom in nine of ten, but about one magnetic run in fifty ended in another state."}}, "run_times": {"relaxation_and_ground_state": ["The learned potential PET-MAD, first guess at the structure, which DFT may not use (12 atoms): 14 s on 4 vCPUs (Intel Xeon).", "Our DFT code, r²SCAN+rVV10 single point, 2 runs (12 atoms): 15 s (16 k-points) and 28 s (3×3×3 k-mesh, spin-polarised) on 4 vCPUs (Intel Xeon).", "Our DFT code, r²SCAN+rVV10 relaxation, 2 runs (12 atoms): 12 s (3×3×3 k-mesh, 7 steps) and 16 s (96 k-points, 2 steps) on 16 vCPUs (Intel Xeon).", "Our DFT code, r²SCAN+rVV10 single point with band energies, 2 runs (12 atoms, 3×3×3 k-mesh): 9 s (bands at 75 k-points) and 17 s (bands at 46 k-points) on 16 vCPUs.", "Our DFT code, r²SCAN+rVV10+SOC single point with band energies (12 atoms, 16 k-points, bands at 7 k-points): 10 s on 16 vCPUs (Intel Xeon).", "Together these used 21 vCPU-minutes."]}}